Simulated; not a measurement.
{"material": "amorphous Sb₅₀Te₅₀", "nominal_atomic_percent": {"Sb": 50.0, "Te": 50.0}, "how_its_cells_were_made": "A learned potential (a NEP) cooled 6 melts of about 100 atoms (starting temperature 1200 K) at 0.7 to 2.1 K/ps, under 0.3 GPa, and another, PET-MAD, annealed them. VASP, in r²SCAN+rVV10 without spin, then relaxed each glass's atoms and volume at 0 K. The melts were cooled under a load, which was chosen to bring six trial glasses near their measured densities. So fast a quench leaves more disorder than a real glass has, and the composition may really crystallise or unmix.", "remarks": ["Some of these results are doubtful; see the notes after them."], "cell": "Number 2 of 5. One cell's values scatter about the glass's.", "atoms_in_the_cell": {"Sb": 50, "Te": 50}, "structure": {"method": "A learned potential's quench, last relaxed in r²SCAN+rVV10 by our DFT code.", "cubic_cell_side_angstrom": 15.244, "positions_angstrom": {"Sb": [[5.11, 7.15, 12.31], [6.29, 14.62, 9.07], [7.92, 5.34, 12.9], [0.95, 12.69, 3.83], [1.3, 10.27, 0.33], [11.09, 0.18, 7.01], [2.73, 14.16, 7.3], [5.49, 3.04, 2.9], [4.41, 7.44, 6.3], [0.16, 11.12, 11.31], [10.43, 7.34, 14.27], [0.6, 6.58, 8.0], [7.38, 5.47, 8.47], [0.85, 8.45, 3.92], [6.85, 7.56, 1.14], [7.89, 3.47, 15.11], [0.63, 14.28, 13.81], [9.26, 8.55, 10.81], [15.08, 15.0, 9.79], [10.68, 3.74, 4.77], [4.92, 1.94, 5.57], [2.95, 5.51, 11.28], [3.42, 14.97, 4.51], [14.19, 7.52, 0.3], [8.24, 6.58, 5.84], [11.08, 2.47, 11.84], [11.42, 14.83, 3.33], [11.86, 3.77, 0.87], [0.51, 11.07, 7.55], [13.15, 9.0, 10.11], [7.28, 14.49, 3.42], [10.76, 9.14, 8.46], [4.23, 10.87, 10.49], [14.65, 14.98, 1.13], [9.09, 11.25, 1.05], [1.2, 7.77, 11.73], [2.67, 3.73, 2.57], [12.26, 6.18, 5.48], [13.87, 0.9, 7.36], [15.13, 3.07, 12.65], [13.29, 3.26, 8.89], [8.14, 11.21, 11.16], [2.38, 1.47, 0.76], [10.75, 14.33, 9.75], [10.82, 8.44, 3.54], [8.08, 14.75, 13.09], [12.72, 5.53, 14.02], [5.08, 11.13, 1.57], [10.27, 1.86, 14.59], [6.81, 8.17, 9.34]], "Te": [[6.26, 3.65, 11.27], [13.03, 2.4, 4.3], [2.97, 8.51, 1.99], [14.3, 11.92, 13.79], [9.47, 12.77, 3.94], [13.76, 0.32, 12.28], [14.59, 10.78, 2.35], [3.9, 0.95, 8.91], [5.12, 5.78, 14.76], [11.83, 9.13, 0.87], [12.26, 9.29, 12.76], [3.6, 9.43, 13.05], [2.11, 6.17, 5.28], [11.99, 10.55, 4.83], [7.3, 0.52, 6.08], [10.27, 2.83, 7.51], [2.56, 9.13, 8.94], [2.46, 1.95, 13.16], [5.89, 6.12, 4.24], [14.49, 2.54, 0.47], [7.56, 9.18, 6.76], [10.92, 6.38, 7.96], [5.11, 0.74, 1.16], [14.4, 4.55, 6.55], [14.29, 13.06, 5.87], [13.52, 12.52, 9.63], [5.49, 12.1, 4.14], [1.44, 1.88, 4.34], [8.13, 9.57, 3.18], [4.61, 5.19, 8.02], [14.26, 8.67, 6.81], [14.07, 6.37, 10.44], [12.06, 14.0, 0.67], [7.79, 9.33, 14.37], [2.82, 12.68, 0.76], [10.28, 5.07, 11.31], [9.34, 1.34, 2.62], [8.95, 12.45, 8.65], [9.2, 5.87, 1.43], [14.53, 6.23, 2.74], [1.43, 5.65, 13.72], [7.02, 13.06, 0.5], [2.47, 10.9, 5.48], [4.97, 12.45, 7.77], [5.89, 1.96, 13.58], [5.73, 13.75, 11.82], [8.81, 1.07, 10.67], [2.35, 12.93, 11.06], [0.82, 2.89, 9.78], [10.01, 12.53, 12.74]]}}, "density": {"method": "The volume that VASP's r²SCAN+rVV10 gave after the learned potential's quench.", "known_error": "It was about 4% under the measured density in 32 chalcogenide glasses and films.", "g_per_cm3": 5.84}, "thermal_conductivity": {"method": "Calculated by the harmonic theory of Allen and Feldman, in r²SCAN+rVV10 without spin, by our plane-wave PAW DFT code. That relaxed the cell's atoms again at its volume, to 0.003 eV/Å, and found its force constants by perturbation theory, at 300 eV and Γ. They were interpolated to 4×4×4 wavevectors, with the long-ranged forces of the Born charges. A mode's diffusivity sums its couplings to the others by the heat flux, and we gave that sum's delta function a Gaussian's standard deviation of 0.26 meV, which is four spacings of the lower half of the modes. The modes have Bose–Einstein statistics, and the structure is frozen at every temperature. Anharmonicity, the long free paths of sound waves, any electrons' heat and a film's interfaces are left out.", "known_error": "It usually reads low, and it failed its check on changes. For about 35 chalcogenide glasses and films at room temperature, it gave a median of about 0.75 of the measured value, and 0.6 to 1.15 for eight in ten. Most bulk selenides read about 0.7, as did Ge₂Sb₂Te₅, the best-measured film, while one laboratory's films and two Te-rich glasses mostly read high. It followed the changes among bulk Ge–Ga–Se glasses, but among like tellurides it did worse than assuming none. Other temperatures are unchecked, and many such glasses soften or crystallise below 600 K.", "cautions": ["Some of these results are doubtful; see the notes after them."], "at_300_k_w_per_m_k": 0.156, "along_x_y_and_z_at_300_k_w_per_m_k": [0.166, 0.155, 0.147], "by_temperature_w_per_m_k": {"100 K": 0.146, "150 K": 0.152, "200 K": 0.154, "250 K": 0.155, "300 K": 0.156, "400 K": 0.157, "500 K": 0.157, "600 K": 0.157}, "notes_on_the_results": {"cautions": ["In this cell, some interpolated modes away from Γ are imaginary, and are left out."]}}, "dielectric_response": {"method": "Perturbation theory in r²SCAN+rVV10 by our DFT code, on one shifted k-point, with the ions' part from the harmonic modes at Γ. One soft mode can dominate that part in a cell.", "known_error": "These weren't checked against measurements, and defect levels in a quenched cell's gap can inflate them. In 99 chalcogenide cells the electronic constant was a median 6% above that of a method in VASP, and the static one 9%. In this cell, the program warned that the k-points may be too few for this response.", "electronic_dielectric_constant": 20.8, "static_dielectric_constant": 55.4, "mean_born_charges_e": {"Sb": 2.25, "Te": -2.25}}, "notes_on_the_results": {"remarks": ["3 of the 6 melts showed Bragg peaks at first, and ended amorphous only when cooled again, faster.", "1 of the 6 melts ended with crystallites or stacked layers, and is left out."]}, "run_times": ["r²SCAN+rVV10 relaxation, perturbation theory with a field and Allen–Feldman sums in our DFT code (100 atoms): 3,332 s on 16 vCPUs (AMD EPYC)."]}